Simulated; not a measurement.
{"material": "amorphous SiO₂/largely crystalline HfO₂ with an oxide layer of 50% Sn and 50% Te", "family": "dipole layers between amorphous silica and largely crystalline hafnia", "design": {"dopant": "Sn", "codopant": "Te", "share": 50}, "added_cations_1e14_per_cm2": {"Sn": 3.63, "Te": 3.63}, "method": "Learned potentials made this structure. NEP89 quenched the two films, and PET-MAD relaxed them, and then, with every mass set to 25 u, melted the middle of the stack at 5000 K, held it at 3200 K for 4.5 ps, cooled it to 1400 K in 9 ps and then to 100 K, and relaxed it. r²SCAN at 500 eV (PAW, Γ point, dipole correction) then relaxed it for up to 12 steps, towards 0.12 eV/Å. Atoms tagged 0 stayed where the potentials put them, and those tagged 2 moved as one body. The undoped stacks' and crystalline oxides' values were calculated beforehand in the DFT code, with the same PAW files. A threshold shift is the vacuum step of a blank, which is the same stack with a layer of HfO₂, less this stack's.", "check_against_measurements": "This method missed its check: for six elements, differences between mean shifts were 0.32 V off, where 0.25 was allowed and predicting no change gives 0.44. That supports a large change's direction, and not its size. The other quantities are unchecked. No measured shift was compared for Sn. No measured shift was compared for Te.", "limits": "There is no silicon channel, gate metal or fixed charge, and the layer was put at the interface by hand. The potentials have no explicit long-range electrostatics. PET-MAD's energies favour large dipoles more than r²SCAN's do, so it probably exaggerates differences between layers. The slab's free faces can set its gap. The melt's height is fixed by an assumed volume for each oxide, which the added thickness mostly repeats.", "note": "This is one small glass. Its step scatters from glass to glass by 0.6 to 1.2 V, depending on the layer, so only the mean of many is a prediction. A state's shares are as the DFT code divides it among the atoms, and another division would give other shares.", "zero_of_the_shifts": "The blank only adds HfO₂ to HfO₂, which should shift nothing, yet its vacuum step lies 0.26 ± 0.05 V from that of the stack with no layer, for an unknown cause. So the zero of these shifts is unsure by about that much, and those from the blank were mostly more negative than the measured ones.", "threshold_shift_of_all_cells_V": {"mean": -0.39, "standard_error": 0.078, "cells": 126, "mean_from_the_stack_with_no_layer": -0.134}, "r2SCAN": {"vacuum_step_hafnia_less_silica_eV": -1.788, "slab_gap_eV": 3.648, "highest_filled_state_shares": {"Si": 0.01, "O": 0.96, "Hf": 0.01, "Sn": 0.02, "Te": 0.0}, "lowest_empty_state_shares": {"Si": 0.04, "O": 0.55, "Hf": 0.02, "Sn": 0.26, "Te": 0.12}, "threshold_shift_V": 0.248, "largest_force_left_eV_per_angstrom": 0.077, "dopants": {"Sn": {"effective_coordination_number": 4.95, "oxygen_bond_angstrom": 2.023, "share_of_its_oxygens_on_Si": 0.37, "share_of_its_oxygens_on_Hf": 0.58}, "Te": {"effective_coordination_number": 3.13, "oxygen_bond_angstrom": 1.921, "share_of_its_oxygens_on_Si": 0.0, "share_of_its_oxygens_on_Hf": 0.91}}, "Si_O_Si_bridges": 43, "oxygens_on_one_Si": 10, "O_O_bonds": 0}, "structure_from_the_learned_potentials": {"cell_angstrom": [10.5, 10.5, 30.0], "elements": "Si O Si O O O O Si Si Si O Si Si O O O O O Si O O O Si Si O O Si O O Si Si O Si O O O O O Si O O Si O O O O O Si Si O O O O Si Si O O O O O O Si Si O O O O Si O Si O O O Hf Hf O Hf Hf O Hf Hf O O O O O O O O O Hf Hf Hf O O O O O O O Hf Hf Hf Hf O O O O Hf O O O Hf O O Hf O O O O O Hf O O O O O Hf O O O O Hf O Hf Hf Hf Hf O O O O O Hf O Sn O O O Sn O O O Te Sn Sn O O O O Te O Te O O O O Te", "tags": "111110010000110110011101010101100001001110000101001011000001110010111011222111211211211111222111121211121212111112122212112122121112111112111221111111111111111111111111", "positions_angstrom": [[6.465, 6.829, 9.78], [7.426, 5.443, 14.673], [0.82, 3.81, 10.611], [1.726, 2.912, 11.602], [7.085, 0.24, 9.694], [4.228, 0.771, 6.09], [3.615, 0.023, 8.444], [10.139, 6.329, 10.198], [8.544, 1.323, 6.206], [1.654, 8.799, 6.71], [7.317, 7.693, 6.187], [6.32, 3.353, 6.242], [8.39, 4.06, 10.908], [7.383, 3.459, 9.831], [10.498, 6.438, 8.631], [6.257, 5.786, 11.0], [8.751, 5.533, 10.372], [3.289, 8.769, 6.541], [4.272, 9.977, 7.059], [7.27, 8.099, 10.423], [0.125, 0.953, 12.341], [0.434, 6.954, 15.778], [1.027, 1.058, 5.921], [5.898, 3.113, 9.294], [3.034, 5.487, 8.107], [5.431, 1.994, 10.408], [7.544, 6.204, 6.83], [2.568, 8.365, 11.897], [8.376, 9.32, 8.07], [6.43, 0.866, 11.03], [8.458, 4.334, 14.008], [3.107, 3.1, 7.216], [0.102, 6.146, 7.051], [7.594, 2.522, 5.657], [7.888, 10.376, 5.79], [9.794, 3.232, 10.796], [9.104, 5.886, 6.522], [1.35, 9.315, 8.252], [1.623, 1.286, 11.673], [9.64, 0.248, 10.117], [0.747, 5.401, 10.943], [2.081, 4.222, 7.751], [1.308, 1.248, 7.527], [0.946, 4.78, 6.744], [2.177, 1.953, 5.143], [2.738, 0.662, 12.637], [8.712, 1.345, 7.85], [8.367, 8.114, 11.645], [7.343, 9.203, 6.79], [6.665, 4.953, 6.249], [4.398, 10.175, 17.616], [1.139, 9.95, 5.663], [8.736, 9.569, 12.285], [3.996, 5.701, 9.435], [8.544, 0.18, 8.974], [5.803, 9.532, 7.182], [6.145, 2.661, 7.72], [0.892, 7.412, 6.402], [7.179, 6.339, 8.408], [7.868, 4.177, 12.467], [1.356, 3.659, 9.097], [9.217, 0.492, 11.675], [2.012, 0.276, 8.638], [4.918, 3.121, 5.405], [3.305, 5.928, 10.908], [10.025, 1.533, 5.561], [1.775, 0.734, 10.155], [3.118, 6.845, 12.256], [4.824, 4.298, 9.379], [3.613, 2.255, 5.916], [4.924, 7.034, 9.23], [9.828, 7.686, 11.01], [2.038, 9.621, 23.008], [9.044, 7.949, 24.138], [0.305, 5.513, 22.53], [0.289, 6.242, 20.631], [9.05, 2.572, 21.961], [7.136, 2.626, 16.364], [9.054, 4.523, 23.036], [0.187, 5.292, 18.747], [5.65, 7.552, 20.246], [7.295, 6.704, 24.266], [7.31, 6.066, 20.5], [7.253, 1.312, 21.933], [5.542, 1.557, 23.713], [8.31, 8.052, 16.388], [7.293, 8.76, 20.354], [7.18, 4.626, 17.318], [3.28, 2.132, 18.881], [3.717, 3.587, 21.463], [3.785, 0.222, 23.545], [7.286, 0.221, 23.557], [5.542, 7.958, 24.132], [4.041, 8.738, 20.253], [2.023, 9.934, 19.553], [9.568, 9.416, 18.731], [3.668, 1.066, 21.622], [3.797, 9.144, 24.848], [7.373, 2.267, 18.373], [9.045, 1.553, 23.728], [1.838, 2.907, 17.337], [1.055, 5.349, 14.854], [3.824, 0.334, 19.529], [3.805, 5.516, 22.529], [1.736, 4.139, 19.277], [2.044, 1.557, 23.711], [1.712, 9.313, 16.611], [2.033, 7.05, 22.332], [6.768, 6.532, 16.635], [5.751, 0.913, 20.04], [7.392, 3.647, 21.439], [4.628, 7.443, 12.83], [2.018, 2.645, 22.05], [5.555, 4.53, 23.025], [1.563, 1.494, 15.838], [0.284, 0.219, 23.556], [5.535, 7.05, 22.326], [3.794, 6.702, 24.269], [3.652, 4.279, 17.378], [0.29, 9.139, 24.857], [2.243, 6.192, 13.445], [0.203, 0.301, 19.691], [7.284, 9.142, 24.857], [0.626, 1.678, 18.392], [2.054, 4.527, 23.027], [0.295, 6.698, 24.275], [5.582, 3.693, 19.828], [7.31, 5.514, 22.528], [0.303, 3.558, 21.632], [5.9, 7.036, 18.339], [2.416, 3.899, 15.199], [5.543, 9.622, 22.996], [3.74, 4.261, 19.334], [8.843, 1.161, 20.181], [10.398, 8.183, 17.2], [9.099, 7.786, 20.277], [5.622, 2.568, 21.838], [2.041, 7.953, 24.137], [5.369, 2.76, 15.715], [9.249, 6.818, 18.448], [0.442, 1.093, 21.666], [9.047, 7.046, 22.33], [9.038, 9.617, 23.011], [1.973, 7.953, 20.34], [5.614, 10.357, 12.011], [6.193, 6.033, 12.975], [0.221, 8.83, 20.886], [6.009, 8.626, 15.827], [7.826, 1.376, 11.828], [3.943, 9.561, 12.679], [7.725, 7.343, 12.907], [3.835, 6.06, 20.462], [1.343, 7.297, 18.541], [1.199, 10.353, 15.1], [7.386, 4.283, 19.33], [4.317, 4.388, 15.337], [8.353, 2.981, 14.871], [5.058, 6.192, 15.77], [4.874, 4.667, 13.433], [3.703, 9.751, 14.742], [4.113, 8.786, 16.381], [9.302, 4.099, 19.461], [7.383, 0.467, 19.145], [9.875, 9.88, 15.798], [9.99, 4.766, 13.875], [7.406, 0.55, 16.346], [0.542, 4.431, 16.904], [7.825, 9.554, 15.281]]}, "structure_after_r2SCAN": {"cell_angstrom": [10.5, 10.5, 30.0], "elements": "Si O Si O O O O Si Si Si O Si Si O O O O O Si O O O Si Si O O Si O O Si Si O Si O O O O O Si O O Si O O O O O Si Si O O O O Si Si O O O O O O Si Si O O O O Si O Si O O O Hf Hf O Hf Hf O Hf Hf O O O O O O O O O Hf Hf Hf O O O O O O O Hf Hf Hf Hf O O O O Hf O O O Hf O O Hf O O O O O Hf O O O O O Hf O O O O Hf O Hf Hf Hf Hf O O O O O Hf O Sn O O O Sn O O O Te Sn Sn O O O O Te O Te O O O O Te", "tags": "111110010000110110011101010101100001001110000101001011000001110010111011222111211211211111222111121211121212111112122212112122121112111112111221111111111111111111111111", "positions_angstrom": [[6.496, 6.832, 9.78], [7.747, 5.28, 14.519], [0.889, 3.778, 10.608], [1.791, 2.895, 11.621], [7.094, 0.247, 9.686], [4.228, 0.771, 6.09], [3.615, 0.023, 8.444], [10.195, 6.296, 10.195], [8.544, 1.323, 6.206], [1.654, 8.799, 6.71], [7.317, 7.693, 6.187], [6.32, 3.353, 6.242], [8.477, 3.999, 10.79], [7.458, 3.413, 9.732], [10.498, 6.438, 8.631], [6.354, 5.753, 10.962], [8.818, 5.488, 10.315], [3.289, 8.769, 6.541], [4.272, 9.977, 7.059], [7.318, 8.094, 10.424], [0.201, 0.912, 12.33], [0.581, 6.626, 15.553], [1.027, 1.058, 5.921], [5.938, 3.112, 9.283], [3.034, 5.487, 8.107], [5.489, 2.028, 10.437], [7.544, 6.204, 6.83], [2.662, 8.269, 11.902], [8.376, 9.32, 8.07], [6.491, 0.889, 11.031], [8.689, 4.142, 13.804], [3.107, 3.1, 7.216], [0.102, 6.146, 7.051], [7.594, 2.522, 5.657], [7.888, 10.376, 5.79], [9.875, 3.166, 10.714], [9.104, 5.886, 6.522], [1.35, 9.315, 8.252], [1.696, 1.268, 11.666], [9.67, 0.224, 10.091], [0.801, 5.369, 10.938], [2.081, 4.222, 7.751], [1.308, 1.248, 7.527], [0.946, 4.78, 6.744], [2.177, 1.953, 5.143], [2.842, 0.594, 12.56], [8.712, 1.345, 7.85], [8.428, 8.09, 11.623], [7.343, 9.203, 6.79], [6.665, 4.953, 6.249], [4.701, 9.878, 17.356], [1.139, 9.95, 5.663], [8.819, 9.544, 12.252], [4.038, 5.694, 9.392], [8.544, 0.18, 8.974], [5.803, 9.532, 7.182], [6.145, 2.661, 7.72], [0.892, 7.412, 6.402], [7.179, 6.339, 8.408], [7.962, 4.073, 12.336], [1.418, 3.628, 9.1], [9.29, 0.473, 11.652], [2.012, 0.276, 8.638], [4.918, 3.121, 5.405], [3.358, 5.851, 10.864], [10.025, 1.533, 5.561], [1.783, 0.744, 10.143], [3.27, 6.759, 12.211], [4.892, 4.317, 9.326], [3.613, 2.255, 5.916], [4.947, 7.053, 9.253], [9.886, 7.641, 11.023], [2.338, 9.34, 22.68], [9.344, 7.668, 23.811], [0.605, 5.232, 22.202], [0.592, 5.976, 20.32], [9.354, 2.3, 21.642], [7.373, 2.364, 16.09], [9.354, 4.242, 22.708], [0.484, 5.014, 18.46], [5.929, 7.289, 19.935], [7.595, 6.423, 23.938], [7.594, 5.786, 20.18], [7.554, 1.038, 21.615], [5.842, 1.276, 23.385], [8.526, 7.84, 16.172], [7.572, 8.482, 20.055], [7.441, 4.36, 17.042], [3.596, 1.871, 18.527], [4.019, 3.306, 21.146], [4.085, -0.06, 23.218], [7.586, -0.06, 23.229], [5.842, 7.676, 23.804], [4.336, 8.482, 19.954], [2.318, 9.668, 19.25], [9.838, 9.138, 18.459], [3.956, 0.787, 21.294], [4.097, 8.862, 24.521], [7.672, 2.014, 18.097], [9.345, 1.272, 23.401], [2.123, 2.606, 17.044], [1.264, 5.032, 14.66], [4.104, 0.074, 19.233], [4.105, 5.235, 22.201], [2.04, 3.866, 18.991], [2.344, 1.276, 23.383], [1.91, 9.052, 16.356], [2.333, 6.769, 22.004], [7.05, 6.278, 16.359], [6.047, 0.654, 19.735], [7.691, 3.367, 21.116], [4.776, 7.353, 12.734], [2.314, 2.374, 21.728], [5.855, 4.249, 22.698], [1.734, 1.214, 15.554], [0.584, -0.062, 23.228], [5.835, 6.768, 21.998], [4.094, 6.421, 23.941], [3.915, 4.104, 17.069], [0.59, 8.858, 24.529], [2.503, 6.021, 13.416], [0.494, 0.019, 19.396], [7.584, 8.861, 24.529], [0.926, 1.411, 18.124], [2.354, 4.246, 22.699], [0.595, 6.417, 23.947], [5.874, 3.421, 19.516], [7.61, 5.232, 22.2], [0.603, 3.288, 21.314], [6.108, 6.739, 18.038], [2.655, 3.567, 14.938], [5.844, 9.341, 22.669], [4.042, 4.01, 19.013], [9.133, 0.889, 19.87], [10.639, 7.922, 16.921], [9.384, 7.525, 19.974], [5.921, 2.293, 21.52], [2.341, 7.672, 23.809], [5.611, 2.528, 15.455], [9.53, 6.531, 18.164], [0.738, 0.824, 21.344], [9.348, 6.765, 22.003], [9.338, 9.336, 22.683], [2.262, 7.688, 20.026], [5.715, 10.339, 11.992], [6.331, 5.924, 12.934], [0.517, 8.563, 20.593], [6.244, 8.366, 15.586], [7.905, 1.356, 11.812], [4.058, 9.495, 12.57], [7.805, 7.318, 12.899], [4.132, 5.787, 20.158], [1.628, 7.033, 18.238], [1.386, 10.07, 14.848], [7.681, 4.014, 19.03], [4.534, 4.138, 15.059], [8.595, 2.763, 14.627], [5.369, 5.957, 15.396], [5.12, 4.418, 13.191], [3.938, 9.612, 14.599], [4.382, 8.518, 16.122], [9.593, 3.828, 19.166], [7.671, 0.224, 18.84], [10.073, 9.649, 15.551], [10.228, 4.511, 13.597], [7.629, 0.301, 16.09], [0.807, 4.124, 16.63], [8.041, 9.306, 15.031]]}, "run_times": ["melt and quench of 2 cells with the learned potential PET-MAD, 64 runs (168 atoms): 2,907 to 5,144 s each on 4 vCPUs (AMD EPYC).", "r²SCAN relaxation, 128 runs (168 atoms): 144 to 926 s each on 16 vCPUs (AMD EPYC, Intel Xeon).", "HSE06 single point, 4 runs (168 atoms): 432 to 620 s each on 16 vCPUs (AMD EPYC)."]}